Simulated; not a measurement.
{"material": "amorphous SiO₂/largely crystalline HfO₂ with an oxide layer of 50% In and 50% Mo", "family": "dipole layers between amorphous silica and largely crystalline hafnia", "design": {"dopant": "Mo", "codopant": "In", "share": 50}, "added_cations_1e14_per_cm2": {"In": 3.63, "Mo": 3.63}, "method": "Learned potentials made this structure. NEP89 quenched the two films, and PET-MAD relaxed them, and then, with every mass set to 25 u, melted the middle of the stack at 5000 K, held it at 3200 K for 4.5 ps, cooled it to 1400 K in 9 ps and then to 100 K, and relaxed it. r²SCAN at 500 eV (PAW, Γ point, dipole correction) then relaxed it for up to 12 steps, towards 0.12 eV/Å. Atoms tagged 0 stayed where the potentials put them, and those tagged 2 moved as one body. The undoped stacks' and crystalline oxides' values were calculated beforehand in the DFT code, with the same PAW files. A threshold shift is the vacuum step of a blank, which is the same stack with a layer of HfO₂, less this stack's.", "check_against_measurements": "This method missed its check: for six elements, differences between mean shifts were 0.32 V off, where 0.25 was allowed and predicting no change gives 0.44. That supports a large change's direction, and not its size. The other quantities are unchecked. No measured shift was compared for In. No measured shift was compared for Mo.", "limits": "There is no silicon channel, gate metal or fixed charge, and the layer was put at the interface by hand. The potentials have no explicit long-range electrostatics. PET-MAD's energies favour large dipoles more than r²SCAN's do, so it probably exaggerates differences between layers. The slab's free faces can set its gap. The melt's height is fixed by an assumed volume for each oxide, which the added thickness mostly repeats.", "note": "This is one small glass. Its step scatters from glass to glass by 0.6 to 1.2 V, depending on the layer, so only the mean of many is a prediction. A state's shares are as the DFT code divides it among the atoms, and another division would give other shares.", "zero_of_the_shifts": "The blank only adds HfO₂ to HfO₂, which should shift nothing, yet its vacuum step lies 0.26 ± 0.05 V from that of the stack with no layer, for an unknown cause. So the zero of these shifts is unsure by about that much, and those from the blank were mostly more negative than the measured ones. This layer's mean shift is negative from the blank and positive from the stack with no layer, so the calculation doesn't show which way it moves a threshold.", "threshold_shift_of_all_cells_V": {"mean": -0.236, "standard_error": 0.079, "cells": 126, "mean_from_the_stack_with_no_layer": 0.022}, "r2SCAN": {"vacuum_step_hafnia_less_silica_eV": -0.567, "slab_gap_eV": 1.712, "highest_filled_state_shares": {"O": 0.95, "Si": 0.0, "Hf": 0.04, "In": 0.0, "Mo": 0.0}, "lowest_empty_state_shares": {"O": 0.37, "Si": 0.01, "Hf": 0.01, "In": 0.05, "Mo": 0.56}, "threshold_shift_V": -1.056, "largest_force_left_eV_per_angstrom": 0.074, "dopants": {"In": {"effective_coordination_number": 4.4, "oxygen_bond_angstrom": 2.116, "share_of_its_oxygens_on_Si": 0.39, "share_of_its_oxygens_on_Hf": 0.56}, "Mo": {"effective_coordination_number": 4.32, "oxygen_bond_angstrom": 1.82, "share_of_its_oxygens_on_Si": 0.11, "share_of_its_oxygens_on_Hf": 0.68}}, "Si_O_Si_bridges": 43, "oxygens_on_one_Si": 10, "O_O_bonds": 0}, "structure_from_the_learned_potentials": {"cell_angstrom": [10.5, 10.5, 30.0], "elements": "O Si O Si O O O Si Si Si Si O O O O O O O Si O O O O O O O O Si Si O O O Si Si Si Si O O O O O Si O Si Si O O Si O O O Si Si Si O O Si O O O O O O O O O O Si Si O O Si O O O O Hf O Hf O Hf O O O O O O O Hf O O O O Hf O Hf Hf Hf Hf Hf O O O O O O O O Hf Hf O O O O O O O O Hf Hf O O Hf O Hf O O Hf O Hf O Hf O O Hf O Hf O Hf Hf O Hf O O In O O In O O O O In Mo O In Mo O O O O O O Mo O O O Mo O O", "tags": "11100011011101111000110011011101001011001111000111100000000100000100000112211211111112122112122122112222121111211122211212222222211211212212112211111111111111111111111111", "positions_angstrom": [[8.724, 2.899, 11.465], [4.573, 0.348, 13.721], [6.66, 2.612, 9.914], [8.991, 2.382, 6.455], [5.299, 9.043, 7.354], [9.316, 6.219, 5.369], [4.373, 9.62, 12.647], [0.748, 9.583, 10.912], [4.609, 7.704, 7.937], [0.835, 5.428, 10.224], [5.24, 3.346, 13.283], [1.737, 9.981, 9.746], [9.418, 9.768, 7.716], [8.275, 0.665, 12.803], [7.512, 5.109, 10.142], [1.889, 6.7, 10.106], [4.082, 5.275, 9.845], [3.86, 3.095, 8.242], [1.38, 1.75, 6.814], [6.755, 5.609, 5.361], [3.701, 3.972, 13.328], [4.408, 7.777, 9.529], [10.026, 8.776, 5.368], [5.055, 3.831, 6.102], [6.264, 3.905, 12.149], [8.603, 0.813, 10.014], [8.08, 2.36, 7.809], [3.507, 6.721, 10.358], [9.043, 1.24, 11.508], [9.648, 4.352, 14.055], [10.437, 7.407, 7.567], [4.831, 1.77, 12.899], [5.292, 5.45, 6.035], [2.692, 6.386, 6.386], [2.598, 0.821, 9.513], [8.342, 5.941, 8.995], [3.746, 7.113, 11.901], [9.912, 5.688, 9.532], [0.071, 2.704, 6.727], [8.96, 0.892, 5.75], [1.746, 4.198, 9.651], [3.202, 8.454, 12.666], [0.017, 0.407, 11.629], [0.189, 5.411, 13.349], [9.948, 10.167, 6.218], [8.339, 5.241, 7.554], [8.464, 3.611, 5.536], [7.508, 1.525, 9.057], [1.45, 5.361, 14.296], [0.534, 5.145, 11.809], [7.554, 0.465, 20.216], [4.161, 2.634, 6.72], [5.199, 0.071, 7.869], [8.218, 5.172, 5.935], [0.951, 0.298, 6.216], [2.693, 2.35, 6.048], [10.4, 7.28, 5.936], [2.547, 5.174, 7.479], [3.906, 0.121, 8.847], [10.164, 8.656, 10.099], [8.208, 7.57, 8.836], [5.4, 6.366, 7.402], [3.919, 6.022, 5.352], [6.625, 0.3, 8.577], [1.715, 1.569, 8.377], [2.756, 1.665, 10.875], [4.995, 1.237, 6.743], [9.597, 8.398, 8.566], [3.162, 4.442, 8.807], [3.12, 7.67, 7.28], [1.366, 6.71, 5.534], [7.329, 3.674, 10.943], [0.291, 6.213, 21.089], [1.818, 9.72, 24.644], [1.818, 6.222, 24.648], [3.651, 2.284, 17.112], [6.725, 4.327, 16.39], [1.816, 2.719, 24.644], [5.132, 0.84, 16.838], [1.153, 4.332, 18.91], [4.153, 1.033, 20.485], [4.954, 6.12, 15.976], [5.298, 6.261, 20.947], [7.889, 5.178, 20.505], [5.474, 9.644, 20.951], [4.223, 4.472, 22.635], [8.017, 8.427, 19.656], [9.472, 4.478, 22.634], [2.968, 7.97, 24.22], [8.711, 3.664, 16.385], [2.982, 9.683, 20.309], [9.476, 7.97, 22.635], [5.864, 3.638, 14.722], [2.965, 0.97, 24.217], [6.743, 0.972, 22.831], [4.183, 7.966, 20.503], [0.382, 9.72, 23.115], [5.633, 6.222, 23.119], [4.272, 7.478, 17.304], [9.879, 7.818, 20.313], [9.469, 0.976, 22.632], [1.498, 4.472, 22.83], [9.509, 9.724, 24.583], [9.507, 2.724, 24.584], [3.151, 6.95, 19.028], [9.51, 6.222, 24.59], [4.287, 9.337, 16.604], [7.754, 6.05, 15.599], [1.245, 6.408, 18.094], [6.066, 4.565, 20.159], [6.747, 4.473, 22.829], [9.337, 1.337, 15.664], [2.504, 1.665, 19.486], [5.462, 2.664, 20.92], [4.219, 0.971, 22.634], [7.07, 6.221, 24.648], [4.26, 9.723, 24.592], [0.011, 9.842, 20.872], [9.432, 1.262, 20.54], [8.214, 0.972, 24.216], [5.439, 8.221, 18.87], [4.26, 6.219, 24.588], [8.219, 7.971, 24.219], [1.502, 7.971, 22.828], [2.965, 4.469, 24.218], [7.066, 2.724, 24.646], [6.75, 7.97, 22.83], [5.629, 2.723, 23.118], [7.068, 9.72, 24.645], [1.399, 10.32, 19.098], [0.803, 8.276, 18.955], [5.63, 9.72, 23.119], [9.85, 6.196, 18.902], [7.108, 10.208, 17.621], [0.38, 2.722, 23.115], [2.701, 4.944, 17.034], [8.217, 4.472, 24.218], [1.494, 0.971, 22.828], [2.248, 9.362, 15.608], [0.382, 6.223, 23.119], [6.538, 2.3, 17.011], [9.724, 4.548, 20.269], [4.224, 7.977, 22.637], [4.256, 2.721, 24.587], [9.42, 10.321, 14.206], [0.126, 2.768, 21.042], [1.734, 8.916, 12.061], [8.476, 1.792, 17.63], [9.788, 6.807, 13.541], [5.14, 0.511, 18.852], [2.344, 7.518, 16.631], [0.91, 3.147, 16.401], [2.473, 2.18, 12.813], [10.183, 2.963, 15.243], [6.216, 4.859, 18.205], [3.335, 5.732, 14.775], [9.095, 7.118, 15.241], [8.373, 8.716, 15.254], [3.065, 7.932, 14.187], [3.913, 4.044, 19.28], [5.625, 0.352, 14.912], [0.642, 2.222, 13.843], [1.84, 10.365, 17.235], [2.731, 3.518, 18.173], [8.642, 2.857, 19.438], [0.506, 9.283, 14.763], [10.332, 6.791, 16.424], [6.763, 9.663, 19.292], [10.076, 0.741, 18.693], [3.026, 0.521, 14.31]]}, "structure_after_r2SCAN": {"cell_angstrom": [10.5, 10.5, 30.0], "elements": "O Si O Si O O O Si Si Si Si O O O O O O O Si O O O O O O O O Si Si O O O Si Si Si Si O O O O O Si O Si Si O O Si O O O Si Si Si O O Si O O O O O O O O O O Si Si O O Si O O O O Hf O Hf O Hf O O O O O O O Hf O O O O Hf O Hf Hf Hf Hf Hf O O O O O O O O Hf Hf O O O O O O O O Hf Hf O O Hf O Hf O O Hf O Hf O Hf O O Hf O Hf O Hf Hf O Hf O O In O O In O O O O In Mo O In Mo O O O O O O Mo O O O Mo O O", "tags": "11100011011101111000110011011101001011001111000111100000000100000100000112211211111112122112122122112222121111211122211212222222211211212212112211111111111111111111111111", "positions_angstrom": [[8.719, 2.942, 11.413], [4.517, 0.415, 13.593], [6.641, 2.603, 9.905], [8.991, 2.382, 6.455], [5.299, 9.043, 7.354], [9.316, 6.219, 5.369], [4.34, 9.662, 12.545], [0.727, 9.607, 10.885], [4.609, 7.704, 7.937], [0.833, 5.415, 10.196], [5.127, 3.404, 13.155], [1.708, 9.964, 9.695], [9.418, 9.768, 7.716], [8.202, 0.71, 12.694], [7.492, 5.119, 10.117], [1.883, 6.69, 10.082], [4.082, 5.272, 9.844], [3.86, 3.095, 8.242], [1.38, 1.75, 6.814], [6.755, 5.609, 5.361], [3.586, 4.029, 13.137], [4.403, 7.774, 9.526], [10.026, 8.776, 5.368], [5.055, 3.831, 6.102], [6.23, 3.952, 12.093], [8.639, 0.849, 9.959], [8.08, 2.36, 7.809], [3.496, 6.716, 10.347], [9.043, 1.284, 11.456], [9.542, 4.404, 13.954], [10.437, 7.407, 7.567], [4.769, 1.831, 12.776], [5.292, 5.45, 6.035], [2.692, 6.386, 6.386], [2.584, 0.8, 9.498], [8.342, 5.941, 8.995], [3.727, 7.122, 11.884], [9.911, 5.685, 9.514], [0.071, 2.704, 6.727], [8.96, 0.892, 5.75], [1.744, 4.184, 9.633], [3.185, 8.49, 12.605], [0.014, 0.448, 11.59], [0.104, 5.439, 13.272], [9.948, 10.167, 6.218], [8.339, 5.241, 7.554], [8.464, 3.611, 5.536], [7.501, 1.531, 9.047], [1.352, 5.45, 14.235], [0.523, 5.104, 11.763], [7.368, 0.598, 20.057], [4.161, 2.634, 6.72], [5.199, 0.071, 7.869], [8.218, 5.172, 5.935], [0.951, 0.298, 6.216], [2.693, 2.35, 6.048], [10.4, 7.28, 5.936], [2.547, 5.174, 7.479], [3.906, 0.121, 8.847], [10.139, 8.666, 10.101], [8.208, 7.57, 8.836], [5.4, 6.366, 7.402], [3.919, 6.022, 5.352], [6.625, 0.3, 8.577], [1.715, 1.569, 8.377], [2.72, 1.633, 10.858], [4.995, 1.237, 6.743], [9.597, 8.398, 8.566], [3.162, 4.442, 8.807], [3.12, 7.67, 7.28], [1.366, 6.71, 5.534], [7.308, 3.688, 10.912], [0.096, 6.336, 20.905], [1.614, 9.847, 24.462], [1.615, 6.349, 24.466], [3.484, 2.405, 16.91], [6.557, 4.435, 16.265], [1.612, 2.847, 24.462], [4.953, 0.957, 16.684], [1.01, 4.459, 18.758], [3.959, 1.156, 20.309], [4.861, 6.212, 15.844], [5.12, 6.394, 20.77], [7.699, 5.272, 20.318], [5.294, 9.771, 20.774], [4.019, 4.6, 22.453], [7.825, 8.547, 19.502], [9.269, 4.605, 22.452], [2.765, 8.098, 24.038], [8.568, 3.737, 16.235], [2.805, 9.807, 20.127], [9.272, 8.097, 22.453], [5.659, 3.735, 14.622], [2.762, 1.098, 24.035], [6.54, 1.1, 22.649], [3.999, 8.086, 20.33], [0.179, 9.847, 22.933], [5.43, 6.349, 22.937], [4.125, 7.587, 17.153], [9.69, 7.943, 20.135], [9.266, 1.104, 22.45], [1.294, 4.6, 22.648], [9.305, 9.851, 24.401], [9.303, 2.852, 24.402], [2.985, 7.059, 18.867], [9.307, 6.349, 24.408], [4.127, 9.453, 16.457], [7.636, 6.076, 15.403], [1.08, 6.538, 17.948], [5.867, 4.685, 20.012], [6.544, 4.601, 22.647], [9.198, 1.384, 15.558], [2.322, 1.78, 19.292], [5.27, 2.776, 20.737], [4.015, 1.099, 22.452], [6.866, 6.349, 24.466], [4.056, 9.85, 24.41], [-0.17, 9.964, 20.702], [9.249, 1.373, 20.373], [8.011, 1.1, 24.034], [5.267, 8.343, 18.7], [4.056, 6.347, 24.406], [8.015, 8.098, 24.037], [1.299, 8.099, 22.646], [2.762, 4.597, 24.036], [6.863, 2.851, 24.464], [6.546, 8.098, 22.648], [5.426, 2.85, 22.936], [6.865, 9.848, 24.463], [1.219, 10.435, 18.918], [0.63, 8.392, 18.784], [5.427, 9.848, 22.937], [9.669, 6.319, 18.719], [6.958, 10.335, 17.471], [0.176, 2.85, 22.933], [2.556, 5.059, 16.844], [8.013, 4.6, 24.036], [1.29, 1.098, 22.646], [2.102, 9.445, 15.471], [0.178, 6.35, 22.937], [6.371, 2.413, 16.86], [9.533, 4.662, 20.091], [4.021, 8.105, 22.455], [4.053, 2.849, 24.405], [9.25, 10.354, 14.156], [-0.062, 2.887, 20.859], [1.716, 8.933, 12.012], [8.279, 1.831, 17.484], [9.697, 6.839, 13.382], [4.958, 0.624, 18.68], [2.189, 7.645, 16.503], [0.742, 3.184, 16.375], [2.345, 2.231, 12.75], [10.037, 3.024, 15.183], [6.039, 4.981, 18.061], [3.261, 5.774, 14.643], [8.958, 7.168, 15.059], [8.191, 8.749, 15.08], [3.031, 7.995, 14.125], [3.745, 4.143, 19.089], [5.555, 0.429, 14.792], [0.548, 2.314, 13.788], [1.666, 10.484, 17.054], [2.548, 3.63, 17.989], [8.474, 2.95, 19.25], [0.36, 9.308, 14.617], [10.18, 6.881, 16.261], [6.578, 9.789, 19.145], [9.89, 0.816, 18.524], [2.959, 0.58, 14.173]]}, "run_times": ["melt and quench of 2 cells with the learned potential PET-MAD, 64 runs (170 atoms): 1,964 to 9,350 s each on 4 vCPUs (AMD EPYC, Intel Xeon).", "r²SCAN relaxation, 128 runs (170 atoms): 116 to 1,309 s each on 16 vCPUs (AMD EPYC, Intel Xeon).", "HSE06 single point, 4 runs (170 atoms): 805 to 995 s each on 16 vCPUs (Intel Xeon)."]}